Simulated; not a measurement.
{"formula": "ZnBe2Te3", "space_group": "Cc", "property": "Pockels effect", "method": {"name": "r²SCAN perturbation theory for χ⁽²⁾, the Raman tensors, the Born charges and the vibrations at Γ, in a clamped cell at 0 K and at low optical frequency", "program": "The DFT code, with our own scripts for combining those by Veithen, Gonze and Ghosez's formula", "known_error": "In our tests on ten bulk crystals with gaps over 1.5 eV in r²SCAN, a main entry was typically 16% from the measured one and 0.6 to 1.3 times it, but three or four times off against films of AlN and GaN, and other entries were rougher."}, "notes": ["r is in Voigt's notation, with x along a, y along b and z normal to both. Symmetry gives the entries that aren't listed, and all change sign in the inverted crystal.", "Each largest value is over all polarisations of the light and directions of the field. The field's sense, which isn't given, is the one that makes r positive, and its parts' signs follow that.", "A field E changes the refractive index n by −n³rE/2.", "The electrons' and the ions' parts are given for the six largest entries only.", "The values leave out spin–orbit coupling.", "The remaining notes are on the crystal's structure and ground state.", "The gap in r²SCAN is typically 20 to 30% too narrow, by our tests.", "With spin–orbit coupling a gap in r²SCAN is usually too narrow, so it needn't be nearer the real one than the gap without."], "structure": {"cell": {"a": 7.108, "b": 12.336, "c": 7.1, "beta": 109.23}, "sites": [["Zn", "4a", 0, 0.0858, 0], ["Be", "4a", 0.0001, 0.4168, 0.0009], ["Be", "4a", 0.0013, 0.2538, 0.5014], ["Te", "4a", 0.1082, 0.4181, 0.3688], ["Te", "4a", 0.1328, 0.26, 0.8704], ["Te", "4a", 0.1368, 0.0931, 0.39]], "relaxed_in": "r²SCAN", "starting_structure": "a calculated one from the Alexandria database"}, "values": {"largest_r_pm_per_V": 1.32, "largest_n3r_pm_per_V": 25.6, "largest_n3r_over_the_permittivity_along_the_field_pm_per_V": 2.83, "of_the_largest_r": {"light_polarised": "at θ = 5° from z and φ = 0° from x", "field": "at θ = 8° from z and φ = 180° from x", "electrons_part_pm_per_V": 1.76, "ions_part_pm_per_V": -0.44, "clamped_permittivity_along_the_field": 9.04, "vibrations_that_give_most": [{"frequency_cm-1": 427, "part_pm_per_V": -0.41, "kinetic_energy": "94% on Be"}, {"frequency_cm-1": 80, "part_pm_per_V": 0.23, "kinetic_energy": "76% on Te and 21% on Zn"}]}, "r_pm_per_V": {"r33": -1.31, "r21": -0.95, "r62": -0.91, "r11": 0.91, "r51": 0.67, "r23": 0.65, "r42": 0.62, "r13": 0.61, "r53": -0.07, "r31": 0.06}, "electrons_parts_pm_per_V": {"r33": -1.78, "r21": -1.22, "r62": -1.23, "r11": 1.27, "r51": 0.86, "r23": 0.85}, "ions_parts_pm_per_V": {"r33": 0.47, "r21": 0.27, "r62": 0.32, "r11": -0.36, "r51": -0.2, "r23": -0.2}, "refractive_indices_for_light_polarised": {"at θ = 37° from z and φ = 180° from x": 2.676, "along b": 2.689, "at θ = 53° from z and φ = 0° from x": 2.695}}, "ground_state": {"method": "r²SCAN", "program": "dft", "energy_above_hull_meV_per_atom": 10, "magnetic_order": "none"}, "notes_on_the_results": {"notes": ["The electrons' response keeps r²SCAN's own gap, which is about 2.4 eV on its k-mesh, though a mesh can miss the band edges. The cell is clamped, as above its acoustic resonances, so the part that a piezoelectric strain adds is left out.", "The product n³r is largest for about the same light and field as r.", "The ratio of n³r to the clamped permittivity along the field is largest for about the same light and field as r."]}, "run_times": {"this_property": ["r²SCAN DFPT Raman tensors and χ⁽²⁾ with their ground state (12 atoms, 4×4×4 k-mesh, 7×7×7 k-mesh for the density and further k-points of its own for the field's response): 8.9 min on 16 vCPUs (AMD EPYC).", "r²SCAN DFPT Γ-point phonons, permittivity and Born charges with their ground state (12 atoms, 60 k-points, 5×5×5 k-mesh for the density and further k-points of its own for the field's response): 2.0 min on 16 vCPUs (AMD EPYC).", "Together these used 2.9 vCPU-hours."]}}